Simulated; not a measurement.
{"formula": "Ba3Sr3Au4", "space_group": "Amm2", "property": "Mössbauer parameters", "of": {"nucleus": "197Au"}, "method": {"name": "r²SCAN", "program": "dft", "known_error": "Those of linear gold(I) were 11 to 38% too small, and those of square-planar gold(III) up to 1.9 mm/s off, most of all where the measured one is near zero."}, "notes": ["Spin–orbit coupling is left out, which can move the gradients at and beside Au. In our tests it moved some heavy elements' by next to nothing, and Bi's in Bi₂Se₃ by over half.", "The line was fitted to shifts from −1.47 to +2.45 mm/s, so one outside that range may be further off."], "caution": "Some of these results are doubtful; see the notes after them.", "values": {"sites": {"Au1": {"isomer_shift_mm_per_s": null, "quadrupole_splitting_mm_per_s": -0.13, "Vzz_1e21_V_per_m2": -1.21, "asymmetry": 0.49, "Vzz_axis": "along b"}, "Au2": {"isomer_shift_mm_per_s": null, "quadrupole_splitting_mm_per_s": 0.52, "Vzz_1e21_V_per_m2": 4.78, "asymmetry": 0.31, "Vzz_axis": "along b"}, "Au3": {"isomer_shift_mm_per_s": null, "quadrupole_splitting_mm_per_s": -0.91, "Vzz_1e21_V_per_m2": -8.36, "asymmetry": 0.4, "Vzz_axis": "at 37° to its shortest bond (to Au)"}}}, "structure": {"cell": {"a": 4.62, "b": 12.209, "c": 12.419}, "sites": [["Ba", "2a", 0, 0, 0], ["Ba", "4d", 0, 0.158, 0.3478], ["Sr", "2a", 0, 0, 0.6882], ["Sr", "4e", 0.5, 0.2476, 0.5982], ["Au", "2b", 0.5, 0, 0.2029], ["Au", "2b", 0.5, 0, 0.497], ["Au", "4e", 0.5, 0.1339, 0.8423]], "relaxed_in": "r²SCAN", "starting_structure": "a calculated one from the Alexandria database"}, "ground_state": {"method": "r²SCAN", "program": "dft", "energy_above_hull_meV_per_atom": 21, "magnetic_order": "none"}, "notes_on_the_results": {"notes": ["The parameters are for atoms at rest. Velocities are for the γ ray of 77.3 keV. The splitting has the sign of eQVzz, for the ground level's tabulated quadrupole moment Q of +547 mb (Stone, IAEA, INDC(NDS)-0833, 2021). A site's number counts its element's sites in the structure's order.", "At Au1 the isomer shift comes out as +7.45 mm/s.", "At Au1, a coarser mesh of k-points changes the quadrupole splitting by 0.01 mm/s.", "At Au2 the isomer shift comes out as +7.39 mm/s.", "At Au3 the isomer shift comes out as +7.01 mm/s.", "By Löwdin's projections in the DFT code, Au1's d orbitals hold 9.72 electrons, and dxy + dx²−y² − (dxz + dyz)/2 − dz² is +0.01, with z along the axis of Vzz; Au2's d orbitals hold 9.72 electrons, and dxy + dx²−y² − (dxz + dyz)/2 − dz² is +0.01, with z along the axis of Vzz; Au3's d orbitals hold 9.72 electrons, and dxy + dx²−y² − (dxz + dyz)/2 − dz² is 0.00, with z along the axis of Vzz. These counts move charge from anions to cations, so they compare only between sites with like neighbours, and to about 0.03 electron. A positive imbalance makes Vzz more positive, but uneven p orbitals, which aren't counted, often outweigh it.", "The isomer shift is against a source in Pt, from the density at the nucleus by a straight line that is fitted to the measured shifts of 12 sites. It misses those by nearly a fifth of their range, so the shift isn't given as a value."]}, "run_times": {"this_property": ["r²SCAN single point with electric field gradients (10 atoms, 1,200 k-points): 3.5 min on 4 vCPUs (Intel Xeon).", "r²SCAN single point with electric field gradients on a coarser k-mesh as a check (10 atoms, 576 k-points): 91 s on 4 vCPUs (Intel Xeon).", "r²SCAN single point (10 atoms, 252 k-points): 64 s on 4 vCPUs (AMD EPYC).", "Together these used 24 vCPU-minutes."]}}